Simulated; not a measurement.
{"formula": "Cs3NbPo4", "space_group": "I-43m", "property": "refractive index and optical absorption", "method": {"name": "r²SCAN+rVV10 by independent particles, moved to HSE06's gap, without excitons, local fields, phonons or spin–orbit coupling", "program": "dft", "known_error": "In our tests on 54 crystals with direct gaps over 1.2 eV, it missed the refractive index measured below the gap by 3% on average, while Abbe numbers were about a quarter too high, and absorption near the edge was often only half the measured."}, "notes": ["If p, d or f levels of Po form a band edge, spin–orbit coupling mixes them, which can brighten a weak or forbidden transition, though not one that parity forbids.", "The onsets share the error of HSE06's gap. We have no test against measurement on compounds of Po or At, and in our tests on 56 of Tl, Pb or Bi, HSE06 without spin–orbit coupling missed the measured gap by 0.5 eV on average, and was usually too wide.", "The remaining notes are on the crystal's structure and ground state.", "Nearly all the compounds of Po from which the hull is built are copies of like elements' compounds, so a missing competing phase is likelier than usual.", "Without spin–orbit coupling, the gap in r²SCAN+rVV10 of a compound of Pb, Bi or Po can be far wider than the real one, as it is in PbTe and Bi₂Te₃.", "With spin–orbit coupling a gap in r²SCAN+rVV10 is usually too narrow, so it needn't be nearer the real one than the gap without."], "caution": "Some of these results are doubtful; see the notes after them.", "structure": {"cell": {"a": 9.22}, "sites": [["Cs", "6b", 0, 0.5, 0.5], ["Nb", "2a", 0, 0, 0], ["Po", "8c", 0.1699, 0.1699, 0.1699]], "relaxed_in": "r²SCAN+rVV10", "starting_structure": "a guess, made by putting other elements into another crystal's structure, with its cell estimated from like compounds, by learned potentials and a fit to DFT's volumes"}, "values": {"refractive_index_at_long_wavelengths": 2.45, "electronic_permittivity": 6.02, "refractive_index_at_589_nm": 2.99, "abbe_number": null, "onset_of_direct_absorption_at_1_per_μm_eV": 1.69, "onset_above_band_gap_eV": 0.0, "onset_of_direct_absorption_at_10_per_μm_eV": 2.12, "direct_absorption_at_589_nm_per_μm": 9.8, "efficiency_of_an_ideal_solar_cell_0.5_μm_thick_by_direct_absorption_percent": 28.8}, "ground_state": {"method": "r²SCAN+rVV10", "program": "dft", "energy_above_hull_meV_per_atom": 34, "magnetic_order": "none"}, "notes_on_the_results": {"notes": ["Every transition is moved up by 0.39 eV, which makes the least direct gap 1.68 eV, as in HSE06. That is also its band gap.", "The transition across r²SCAN+rVV10's least direct gap, at H, is weak: its Kane energy 2|p|²/m is 0.89 eV, as a mean over polarisations. Several states lie at each end, and the Kane energy is summed over those at one end. The first transition at that point whose mean Kane energy is 1 eV or more lies 1.08 eV higher.", "Up to 9 eV, the mean ε₂, smoothed by 0.1 eV, has 9 peaks, of which the lowest in energy and the most prominent are 5.5 at 2.5 eV, 6.3 at 3.2 eV, 7.3 at 3.7 eV and 8.2 at 5.2 eV.", "Light of 589 nm lies above the direct gap, so the index there is the real part of a complex one, which we haven't tested and which can change fast with the wavelength. The index doesn't rise from 656 nm to 486, where it is 2.97 and 2.73, so it has no Abbe number.", "Sunlight (AM1.5G) offers 23.0 mA/cm² above the band gap of 1.68 eV, of which a film 500 nm thick on a mirror, with no reflection at its front, absorbs 22.6. With only the radiative loss of a perfect absorber with that gap, a film's efficiency would be 28.8%.", "Spin–orbit coupling, which is left out, narrows the least direct gap by 0.50 eV, and may move the onsets by as much. The absorption at 589 nm could then be much stronger. A solar cell's efficiency could be far from this one."]}, "run_times": {"this_property": ["HSE06 single point (8 atoms, 32 k-points): 23 s on 16 vCPUs (Intel Xeon).", "r²SCAN+rVV10 single point with independent-particle optics, 2 runs (8 atoms, 4×4×4 k-mesh): 18 s (1 k-point for the optics, 21 empty bands) and 2.9 min (69 empty bands, k·p interpolation between the k-points) on 4 vCPUs (AMD EPYC).", "Together these used 19 vCPU-minutes."]}}